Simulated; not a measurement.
{"property": "capture of carriers at a defect's level", "host": "In₀.₅Ga₀.₅As, with In and Ga in alternate (001) planes (the real alloy is mostly random)", "formula": "InGaAs2", "space_group": "P-4m2", "defect": "Pt on a site of Ga", "symbol": "Pt_Ga", "level": "(+1/0)", "series": ["Capture at the levels of Pt_Ga in In₀.₅Ga₀.₅As, with In and Ga in alternate (001) planes (the real alloy is mostly random)", "Capture at the (+1/0) level of Pt_Ga in In₀.₅Ga₀.₅As, with In and Ga in alternate (001) planes (the real alloy is mostly random), alone and with a neighbouring defect", "Capture at the (+1/0) level of defects on a site of Ga in In₀.₅Ga₀.₅As, with In and Ga in alternate (001) planes (the real alloy is mostly random)", "Capture at the (+1/0) level of Pt on a cation's site, in several hosts"], "method": "Every value is calculated by DFT, and not measured, in our plane-wave PAW DFT code. Each is under its method's name: the screened hybrid HSE06; DD-r²SCAN, which is r²SCAN with a share of 1/ε∞ = 0.086 of unscreened exact exchange; the middle-range hybrid HISS; or plain r²SCAN, whose gap is too narrow. The cell has 216 sites, on r²SCAN's lattice, with one mean-value k-point and smooth cutoffs centred on 330 eV (HSE06 and HISS) and 570 eV (DD-r²SCAN and r²SCAN). The defect's runs and the band edges take large frozen cores for As. Each charge's start came from a search of many sites, shapes and spins in r²SCAN and HSE06. HSE06 relaxed those starts. To find two states that a downhill path joins, one charge's structure is then given the other charge and relaxed. Each method relaxed both states at those spins, and followed each along the line through the minima, with closed shells kept unpolarised. Lower electronic states were searched for at both minima's structures, and not at the other points. The points take a looser SCF tolerance than the default, which moved a test's energy by under 0.2 meV. Where the carrier leaves its orbital on the defect, the difference of the two curves is extended as a straight line. Levels have Kumagai and Oba's correction (Phys. Rev. B 89, 195205), and count from that method's own band edges. The ions beyond the cell are added, as a second vibration that a point charge displaces, to the relaxation energies, Huang–Rhys factors, light, barriers and cross-sections. Cross-sections follow Alkauskas, Yan and Van de Walle (Phys. Rev. B 90, 075202), on each method's anharmonic curves. All take HSE06's electron–phonon coupling with the bands within 26 meV of the edge, uncorrected for the cell's charge, and a point charge's Sommerfeld factor at HSE06's harmonic mean mass. That analysis is by our own code. There is no spin–orbit coupling, dispersion term, vibrational entropy or narrowing of the gap by vibrations.", "lab_check": {"result": "This kind missed most of the marks that were set before it was compared with measurements. Only its levels passed. The figures are HSE06's, mostly for Si, Ge and GaN, and no gate oxide or silicon nitride was checked.", "levels": "Passed in HSE06 and DD-r²SCAN, and missed in the other two. 55 of 57 were found, and missed by 0.13 eV on average (10% of the gap), and by up to 0.67. DD-r²SCAN's missed by 0.13, HISS's by 0.18 and r²SCAN's by 0.28. Differences within a host missed by 0.14 eV, which is 90% of their mean size, though those over 0.2 eV had the right sign in 93% of pairs. The only three in oxides (Ga₂O₃ and ZnO) were all about 0.4 eV too shallow (34 to 71% of their depth). HSE06's gaps of GaN and AlN are 8% too narrow, and the other hybrids' 5 to 16% too wide. Oxides' gaps may be further off.", "relaxation_energies": "Missed. 20 were too large by 0.17 eV on average (53% of the measured mean), as an offset and not a factor, and the other hybrids' were larger still. In GaN about 0.07 eV of that comes from how the measured ones are defined. Changes within a host were good to 28%, and those over 0.1 eV had the right sign in 96% of pairs. Ten phonon energies were 37% too low, largely as they leave out the ions beyond the cell.", "light": "Missed. All 16 energies were too low, by 0.45 eV on average (17%; DD-r²SCAN's missed by 12% and HISS's by 11%) and by up to 1.3 in ZnO, though changes over 0.2 eV within a host all had the right sign. Ten widths in GaN were within 11% on average, but their order was unreliable.", "cross_sections": "Missed badly. 30 of 44 got a value. The 16 that release under three times their relaxation energy were off by a median factor of 10, and by up to 10⁵. The other 14 were off by a median factor of about 6,000, and by up to 10¹⁰ or more, nearly all too low, as were all 7 at attractive centres.", "barriers": "Missed. The cross-sections' own had a value for only 11, which missed by 0.02 eV on average, or as much as their size. Of the 16 classical barriers on the curves, 8 were under 0.1 eV, and the rest were 0.12 to 2.3 eV. So a high barrier or a small cross-section here doesn't show that the real capture is slow."}, "known_error": "A random sample, of 69 levels of 25 defects, was repeated in HSE06 in a cell about twice as large, at one k-point. In gaps over 2 eV the levels moved by 0.3% of the gap on average, the relaxation energies by 1.5% of their mean and the barriers by 5% of theirs. In narrower gaps those were 1.3%, 7% and 27%, the last mostly in a few cases. Cross-sections typically moved under twofold, but at worst by over 10⁵ (in Ge). By the later, fuller set of those repeats, about one in nine distances between the minima, and one in seven Huang–Rhys factors, moved by 10% or more. Searching 26 crossings in all coordinates changed their barriers by about 20% of their mean, and lowered 5 by over 0.1 eV. In a small cell, VASP's HSE06 repeated 172 sums of the two relaxation energies to 0.3% of their mean in the wider gaps, and to 0.5% in the narrower. In one more it ended in another electronic state, and was 55% higher. A barrier that rests on an extended curve is rough. Searching 47 defects again, with three times the random moves, found a state that was over 0.1 eV lower at 5 of their 154 stable charges (3%), all in oxides.", "definitions": "Q is the mass-weighted distance along the straight line from the higher charge's minimum (x = 0) to the lower's (x = 1). A charge's relaxation energy is its energy at the other's structure above its own minimum. Its phonon energy is from the cell's curvature along Q about that minimum, and its Huang–Rhys factor counts the phonons in its relaxation. A barrier on the curves is the least classical energy at which the two states meet, with the carrier at its band's edge. Tunnelling or a crossing off the line can make a real activation energy far lower, and a repulsive centre's field adds to it. Marcus's is (released − λ)²/4λ, for the mean relaxation energy λ, where the two are within twofold. A capture is inverted if it releases more than the final charge's relaxation energy. Light's energies are vertical ones, between the level and that band's edge. They're given where they lie in the gap and both charges keep the carrier on the defect, and don't show that it glows. A width is at half height, for a Gaussian. It takes one vibration along the line for all those in the cell, and so is narrower than they would give wherever soft and stiff ones both take part. A cross-section is for direct capture by many phonons alone, into one final structure, and is the coefficient over √(3kT/m), with the density-of-states mass. It leaves out capture through excited or hydrogen-like states, other vibrations, Auger capture and light, so a real one can be far larger. The carrier is taken to be in its band, though many oxides trap holes by themselves. A host's atom between the sites, with an empty site beside it, has sometimes just swung aside by about 1 Å, with its bonds whole. A small v is a vacancy.", "notes_with_values_in_HSE06_unless_they_name_another_method": ["Some of these results are doubtful; see the notes after them."], "band_gap_eV": {"HSE06": 0.63, "DD-r²SCAN": 0.65, "HISS": 0.95, "r²SCAN": 0.3}, "level_above_valence_band_eV": {"HSE06": 0.16, "DD-r²SCAN": 0.19, "HISS": 0.16, "r²SCAN": 0.1}, "distance_between_the_minima_u½Å": {"HSE06": 1.84, "DD-r²SCAN": 1.67, "HISS": 1.88, "r²SCAN": 1.53}, "longest_move_of_an_atom_Å": {"HSE06": 0.07, "DD-r²SCAN": 0.06, "HISS": 0.07, "r²SCAN": 0.06}, "part_of_each_relaxation_energy_from_ions_beyond_the_cell_eV": 0.02, "states": [{"charge": 1, "net_spin_μB": 0, "structure_in_HSE06": "One Pt lies on a 4-fold site of Ga, with 4 As at 2.40 to 2.45 Å.", "relaxation_energy_eV": {"HSE06": 0.08, "DD-r²SCAN": 0.07, "HISS": 0.09, "r²SCAN": 0.05}, "phonon_energy_meV": {"HSE06": 12, "DD-r²SCAN": 12, "HISS": 13, "r²SCAN": 11}, "Huang_Rhys_factor": {"HSE06": 5.4, "DD-r²SCAN": 4.5, "HISS": 6.1, "r²SCAN": 3.7}}, {"charge": 0, "net_spin_μB": 1, "structure_in_HSE06": "One Pt lies on a 4-fold site of Ga, with 4 As at 2.42 to 2.47 Å.", "relaxation_energy_eV": {"HSE06": 0.08, "DD-r²SCAN": 0.07, "HISS": 0.1, "r²SCAN": 0.06}, "phonon_energy_meV": {"HSE06": 13, "DD-r²SCAN": 13, "HISS": 14, "r²SCAN": 12}, "Huang_Rhys_factor": {"HSE06": 5.7, "DD-r²SCAN": 4.9, "HISS": 6.5, "r²SCAN": 4.0}}], "electron_capture": {"reaction": "Pt_Ga(+1) + e⁻ → Pt_Ga(0)", "centre": "attractive", "energy_released_eV": {"HSE06": 0.47, "DD-r²SCAN": 0.46, "HISS": 0.78, "r²SCAN": 0.2}, "barrier_rests_on_an_extended_curve_in": "HSE06, DD-r²SCAN and HISS", "barrier_on_the_curves_eV": {"HSE06": 0.37, "DD-r²SCAN": 0.4, "HISS": 0.92, "r²SCAN": 0.07}, "Marcus's_barrier_eV": {"HSE06": 0.49, "DD-r²SCAN": 0.55, "HISS": 1.21, "r²SCAN": 0.09}, "emitted_light_eV": {"HSE06": 0.39, "DD-r²SCAN": 0.39, "HISS": 0.68, "r²SCAN": 0.14}, "its_width_at_0_K_eV": {"HSE06": 0.09, "DD-r²SCAN": 0.09, "HISS": 0.1, "r²SCAN": 0.08}, "absorbed_light_that_frees_the_carrier_eV": {"HSE06": 0.55, "DD-r²SCAN": 0.53, "HISS": 0.88, "r²SCAN": 0.25}, "doubts_on_the_cross_section": "In HSE06 the capture releases over three times its relaxation energy, where one vibration gives far too little, and other routes usually take over. The coupling along the line is very weak, as it is where symmetry forbids it, so other vibrations, or a band just past the edge, may carry the capture. An attractive centre often captures much faster through its hydrogen-like states.", "direct_multiphonon_cross_section_at_300_K_cm²": {"HSE06": "under 1e-24", "DD-r²SCAN": "under 1e-24", "HISS": "under 1e-24", "r²SCAN": 4.3e-21}, "in_HSE06": {"coupling_eV_per_u½Å": 0.0, "coupling_taken_at": "Pt_Ga(0)", "Sommerfeld_factor_at_300_K": 2.6}}, "hole_capture": {"reaction": "Pt_Ga(0) + h⁺ → Pt_Ga(+1)", "centre": "neutral", "energy_released_eV": {"HSE06": 0.16, "DD-r²SCAN": 0.19, "HISS": 0.16, "r²SCAN": 0.1}, "barrier_rests_on_an_extended_curve_in": "r²SCAN", "barrier_on_the_curves_eV": {"HSE06": 0.03, "DD-r²SCAN": 0.08, "HISS": 0.02, "r²SCAN": 0.01}, "Marcus's_barrier_eV": {"HSE06": 0.02, "DD-r²SCAN": 0.05, "HISS": 0.01, "r²SCAN": 0.01}, "emitted_light_eV": {"HSE06": 0.08, "DD-r²SCAN": 0.13, "HISS": 0.07}, "its_width_at_0_K_eV": {"DD-r²SCAN": 0.08}, "absorbed_light_that_frees_the_carrier_eV": {"HSE06": 0.24, "DD-r²SCAN": 0.27, "HISS": 0.27, "r²SCAN": 0.16}, "direct_multiphonon_cross_section_at_300_K_cm²": {"HSE06": 2.2e-14, "DD-r²SCAN": 5.5e-15, "HISS": 2.5e-14, "r²SCAN": 2.7e-14}, "its_range_among_the_hybrids_in_decades": 0.7, "in_HSE06": {"coupling_eV_per_u½Å": 0.019, "coupling_taken_at": "Pt_Ga(+1)", "Sommerfeld_factor_at_300_K": 1.0, "coefficient_at_300_K_cm³_per_s": 3.9e-07, "cross_section_cm²": {"150 K": 1.9e-14, "450 K": 2.2e-14}, "its_activation_energy_near_300_K_eV": 0.0}}, "agreement_between_methods": {"the_level_lies": {"in the gap's lower half": "HSE06, DD-r²SCAN, HISS and r²SCAN"}, "the_lower_barrier_on_the_curves_is": {"the hole's": "HSE06, DD-r²SCAN, HISS and r²SCAN"}, "the_electron's_capture_is": {"inverted": "HSE06, DD-r²SCAN, HISS and r²SCAN"}, "the_hole's_capture_is": {"inverted": "HSE06, DD-r²SCAN, HISS and r²SCAN"}, "range_of_λ_among_the_hybrids_as_percent_of_its_mean": 33}, "atoms_in_HSE06": {"orbital_that_takes_the_carrier": "By Löwdin's projections at x = 0.5 and one k-point, which can make like atoms differ, it has 17% on Pt1 (mostly d), 14% on As4 (mostly p) and 14% on As3 (mostly p), and 14% on the half of the atoms that is furthest from the defect.", "bonds_and_near_distances_that_change_most_Å_from_+1_to_0": ["Ga2–As4 2.530 → 2.482", "As3–Ga1 2.530 → 2.482", "As1–In2 2.681 → 2.653", "As1–In1 2.681 → 2.653", "As2–In3 2.670 → 2.643", "As2–In4 2.669 → 2.643"], "columns": "atom | place at x = 0, in Å from the defect's middle | move to x = 1, in Å | moments at x = 0 and 1, in μB | Bader charges likewise", "nearest_atoms": ["Pt1 | 0.00 0.00 0.00 | 0.00 0.00 -0.02 | 0.00 0.30 | -0.37 -0.36", "As1 | 0.00 -2.19 0.98 | 0.00 0.00 0.01 | 0.00 0.04 | -0.52 -0.53", "As2 | 0.00 2.19 1.01 | 0.00 0.00 0.01 | 0.00 0.04 | -0.56 -0.57", "As3 | -1.98 0.00 -1.45 | -0.06 0.00 0.04 | 0.00 0.11 | -0.42 -0.49", "As4 | 1.98 0.00 -1.45 | 0.06 0.00 0.04 | 0.00 0.11 | -0.42 -0.49", "In1 | -2.04 -2.08 2.71 | 0.01 0.00 -0.03 | 0.00 0.01 | 0.82 0.82", "In2 | 2.04 -2.08 2.71 | -0.01 0.00 -0.03 | 0.00 0.01 | 0.82 0.82", "In3 | 2.05 2.09 2.72 | -0.01 0.00 -0.03 | 0.00 0.01 | 0.82 0.82", "In4 | -2.05 2.10 2.72 | 0.01 0.00 -0.03 | 0.00 0.01 | 0.82 0.82", "Ga1 | -4.15 0.00 -0.14 | -0.04 0.00 -0.03 | 0.00 0.03 | 0.80 0.80", "Ga2 | 4.15 0.00 -0.14 | 0.04 0.00 -0.03 | 0.00 0.03 | 0.79 0.80"]}, "curves_in_HSE06": {"columns": "x | Q in u½Å | the cell's energy in eV above its own minimum, of Pt_Ga(+1) | of Pt_Ga(0). Brackets mark a point that the curve leaves out, as one charge's electrons are changing their state there or before it, and a dash one that wasn't obtained.", "points": ["-6.86 | -12.64 | 2.576 | –", "-4.96 | -9.13 | 1.387 | –", "-3.22 | -5.92 | 0.595 | (1.072)", "-1.55 | -2.86 | 0.140 | 0.421", "0.00 | 0.00 | 0.000 | 0.066", "0.25 | 0.46 | 0.004 | 0.037", "0.50 | 0.92 | 0.014 | 0.016", "0.75 | 1.38 | 0.032 | 0.004", "1.00 | 1.84 | 0.057 | 0.000", "2.44 | 4.49 | 0.334 | 0.142", "3.96 | 7.28 | (0.849) | 0.596", "5.57 | 10.25 | (1.646) | 1.344", "7.45 | 13.71 | – | 2.718"]}, "host_crystal": {"primitive_cell_Å": ["4.1530 0.0000 0.0000", "0.0000 4.1530 0.0000", "0.0000 0.0000 5.9224"], "supercell_matrix": [[3, -3, 0], [3, 3, 0], [0, 0, 3]], "nearest_image_Å": 17.6, "means_over_directions_in_HSE06": {"optical_permittivity": 11.64, "static_permittivity": 14.2, "mean_longitudinal_optical_phonon_meV": 32}, "masses_of_one_band_and_valley_in_HSE06": {"electron": {"density_of_states": 0.037, "harmonic_mean": 0.037}, "hole": {"density_of_states": 0.45, "harmonic_mean": 0.088}}}, "notes_on_the_results": {"notes_with_values_in_HSE06_unless_they_name_another_method": ["In the search for starts Pt_Ga(+1) had another spin within 0.1 eV, so its spin is undecided.", "In this host bonds that should be equal can come out slightly unequal. "]}, "run_times": ["HSE06 relaxation and search for lower electronic states in our DFT code, 3 runs (216 atoms): 35 to 38 s each on one H200.", "HSE06 in our DFT code: both charges' relaxations, the points of both curves, and the searches for lower electronic states (216 atoms): 329 s on one H200.", "HSE06 relaxation of the perfect supercell, and band edges in the primitive cell, in our DFT code (216 atoms): 15 s on one H200.", "HSE06 electron–phonon couplings with the band edges in our DFT code (216 atoms): 219 s on one H200.", "DD-r²SCAN in our DFT code: both charges' relaxations, the points of both curves, and the searches for lower electronic states (216 atoms): 729 s on one H200.", "DD-r²SCAN relaxation of the perfect supercell, and band edges in the primitive cell, in our DFT code (216 atoms): 26 s on one H200.", "HISS in our DFT code: both charges' relaxations, the points of both curves, and the searches for lower electronic states (216 atoms): 401 s on one H200.", "HISS relaxation of the perfect supercell, and band edges in the primitive cell, in our DFT code (216 atoms): 28 s on one H200.", "r²SCAN in our DFT code: both charges' relaxations, the points of both curves, and the searches for lower electronic states (216 atoms): 3,696 s on 32 vCPUs (Intel Xeon).", "r²SCAN relaxation of the perfect supercell, and band edges in the primitive cell, in our DFT code (216 atoms): 72 s on 32 vCPUs (AMD EPYC)."]}